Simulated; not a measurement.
{"formula": "NiTa2O6", "space_group": "P4_2/mnm", "property": "the elastic constants, and the bulk, shear and Young's moduli, in a hybrid", "method": {"name": "small strains in a hybrid, starting from the crystal as relaxed in B3LYP", "program": "dft", "run_in": "B3LYP", "as_run": ["The DFT code strained the relaxed crystal in B3LYP. Its stresses aren't corrected for its coarse k-mesh, since r²SCAN may not hold this insulator's state."], "in_general": "The crystal is strained slightly along each independent direction, in the hybrid that relaxed it and its own magnetic order. Each cell's atoms are relaxed on a coarse k-mesh, and r²SCAN's change of stress on a fine one corrects for that, except in a magnetic or correlated insulator, or where a strain nearly closes r²SCAN's gap. The moduli are Hill's means at 0 K. The DFT code relaxes the crystal and each strained cell's atoms, and gives the stresses. Our own scripts combine them and fit the constants."}, "caution": "Some of these results are doubtful; see the notes after them.", "structure": {"cell": {"a": 4.769, "c": 9.176}, "sites": [["Ni", "2a", 0, 0, 0], ["Ta", "4e", 0, 0, 0.3311], ["O", "4f", 0.3117, 0.3117, 0], ["O", "8j", 0.2969, 0.2969, 0.3243]], "relaxed_in": "B3LYP", "starting_structure": "a measured one from the Crystallography Open Database"}, "values": {"bulk_modulus_in_GPa": 195, "shear_modulus_in_GPa": 95, "Young's_modulus_in_GPa": 245}, "notes_on_the_results": {"notes": ["The DFT code strained the relaxed crystal in B3LYP. Its stresses aren't corrected for its coarse k-mesh, since r²SCAN may not hold this insulator's state.", "Elastic constants in GPa (atoms relaxed under strains of about 1%, x along a and y in the plane of a and b, averaged over magnetic domains): C₁₁ = 258, C₁₂ = 156, C₁₃ = 139, C₃₃ = 394, C₄₄ = 85.5, C₆₆ = 186.", "A polycrystal, by Hill's mean: bulk modulus 195 GPa, shear modulus 94.8 GPa, Young's modulus 245 GPa, Poisson's ratio 0.29."]}, "run_times": {"this_calculation": ["B3LYP relaxation in a fixed cell for the elastic constants, 7 runs (36 atoms, 12 k-points, spin-polarised): from 8.8 min (4 steps) to 67 min (17 steps) on 16 vCPUs, summing to 4.1 h."]}}